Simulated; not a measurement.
{"material": "amorphous SiO₂/largely crystalline HfO₂ with an oxide layer of 50% Sr and 50% Zr", "family": "dipole layers between amorphous silica and largely crystalline hafnia", "design": {"dopant": "Zr", "codopant": "Sr", "share": 50}, "added_cations_1e14_per_cm2": {"Sr": 3.63, "Zr": 3.63}, "method": "Learned potentials made this structure. NEP89 quenched the two films, and PET-MAD relaxed them, and then, with every mass set to 25 u, melted the middle of the stack at 5000 K, held it at 3200 K for 4.5 ps, cooled it to 1400 K in 9 ps and then to 100 K, and relaxed it. r²SCAN at 500 eV (PAW, Γ point, dipole correction) then relaxed it for up to 12 steps, towards 0.12 eV/Å. Atoms tagged 0 stayed where the potentials put them, and those tagged 2 moved as one body. The undoped stacks' and crystalline oxides' values were calculated beforehand in the DFT code, with the same PAW files. A threshold shift is the vacuum step of a blank, which is the same stack with a layer of HfO₂, less this stack's.", "check_against_measurements": "This method missed its check: for six elements, differences between mean shifts were 0.32 V off, where 0.25 was allowed and predicting no change gives 0.44. That supports a large change's direction, and not its size. The other quantities are unchecked. Measured with Sr alone, in other stacks: the most negative of five caps of unknown dose (Kirsch et al., Applied Physics Letters, 2008), whose shifts were 0.25 to 0.6 V in size (Sivasubramani et al., VLSI Symposium 2007). No measured shift was compared for Zr.", "limits": "There is no silicon channel, gate metal or fixed charge, and the layer was put at the interface by hand. The potentials have no explicit long-range electrostatics. PET-MAD's energies favour large dipoles more than r²SCAN's do, so it probably exaggerates differences between layers. The slab's free faces can set its gap. The melt's height is fixed by an assumed volume for each oxide, which the added thickness mostly repeats.", "note": "This is one small glass. Its step scatters from glass to glass by 0.6 to 1.2 V, depending on the layer, so only the mean of many is a prediction. A state's shares are as the DFT code divides it among the atoms, and another division would give other shares.", "zero_of_the_shifts": "The blank only adds HfO₂ to HfO₂, which should shift nothing, yet its vacuum step lies 0.26 ± 0.05 V from that of the stack with no layer, for an unknown cause. So the zero of these shifts is unsure by about that much, and those from the blank were mostly more negative than the measured ones.", "threshold_shift_of_all_cells_V": {"mean": -0.602, "standard_error": 0.078, "cells": 128, "mean_from_the_stack_with_no_layer": -0.338}, "r2SCAN": {"vacuum_step_hafnia_less_silica_eV": -2.336, "slab_gap_eV": 2.588, "highest_filled_state_shares": {"O": 0.92, "Si": 0.04, "Hf": 0.0, "Zr": 0.0, "Sr": 0.04}, "lowest_empty_state_shares": {"O": 0.39, "Si": 0.0, "Hf": 0.57, "Zr": 0.0, "Sr": 0.03}, "threshold_shift_V": 0.947, "largest_force_left_eV_per_angstrom": 0.086, "dopants": {"Sr": {"effective_coordination_number": 4.95, "oxygen_bond_angstrom": 2.515, "share_of_its_oxygens_on_Si": 0.63, "share_of_its_oxygens_on_Hf": 0.32}, "Zr": {"effective_coordination_number": 4.68, "oxygen_bond_angstrom": 2.063, "share_of_its_oxygens_on_Si": 0.42, "share_of_its_oxygens_on_Hf": 0.47}}, "Si_O_Si_bridges": 41, "oxygens_on_one_Si": 15, "O_O_bonds": 0}, "structure_from_the_learned_potentials": {"cell_angstrom": [10.5, 10.5, 29.0], "elements": "O O O Si O O Si Si O O O O O O Si O O Si Si O O O Si O O Si Si Si Si O O O Si Si O O O O O O O O O Si O Si O O O O O O Si Si Si O Si O Si O Si O O Si O Si Si O O O O O O O Hf O O O Hf O O O Hf O O O O Hf Hf Hf O Hf Hf Hf O Hf Hf O Hf O Hf Hf O O O Hf Hf O O O O O Hf O O O Hf O O O Hf Hf O Hf O Hf Hf O O O O O O O O O Hf O O O O O O O O O O O O O Zr Sr Zr Zr O Zr O Sr O O O Sr Sr O", "tags": "00101011101100111000011000001111010101111000110011001100011111110000110021212221121112122211212111211121221221111212221222212111111222112222121211111111111111111111", "positions_angstrom": [[1.993, 1.491, 8.889], [4.124, 2.274, 7.492], [7.672, 7.804, 12.009], [9.264, 4.665, 5.968], [8.704, 8.978, 9.997], [5.684, 2.677, 5.461], [4.757, 9.966, 9.576], [2.783, 5.322, 9.916], [8.113, 1.028, 10.2], [8.797, 4.752, 7.522], [10.214, 6.242, 12.174], [1.295, 5.609, 9.292], [2.145, 7.383, 7.952], [10.11, 0.345, 8.644], [5.795, 5.791, 9.922], [9.268, 2.196, 14.708], [3.009, 3.696, 9.817], [0.971, 0.713, 7.882], [4.201, 2.12, 5.886], [4.209, 0.537, 5.524], [8.827, 8.846, 5.977], [4.397, 2.897, 11.784], [8.67, 10.414, 9.229], [0.707, 1.694, 6.599], [6.186, 9.282, 5.957], [2.077, 8.446, 6.72], [9.853, 7.606, 6.287], [4.667, 9.713, 6.345], [5.277, 1.629, 11.513], [4.198, 5.949, 9.388], [1.609, 6.462, 17.718], [6.505, 4.541, 9.122], [0.854, 7.152, 8.917], [10.347, 3.398, 15.011], [7.365, 2.613, 7.591], [8.334, 5.785, 14.113], [4.688, 10.034, 7.934], [3.529, 9.265, 10.267], [2.394, 5.89, 11.481], [0.793, 7.826, 10.387], [6.817, 2.207, 11.858], [10.065, 7.369, 7.914], [2.804, 2.816, 5.313], [7.881, 3.848, 8.509], [5.019, 1.029, 10.035], [8.316, 2.437, 11.119], [1.689, 9.894, 7.324], [1.978, 3.761, 7.59], [3.868, 3.474, 14.193], [0.054, 4.212, 13.601], [3.549, 8.567, 6.044], [7.71, 10.076, 7.981], [7.351, 8.227, 10.466], [2.792, 6.801, 16.592], [2.926, 2.761, 8.459], [8.186, 3.61, 5.295], [1.425, 3.113, 6.205], [6.067, 9.232, 10.36], [9.478, 1.046, 13.529], [9.508, 1.827, 12.109], [9.327, 5.09, 12.916], [8.364, 4.104, 12.117], [5.581, 5.869, 11.508], [1.114, 6.994, 11.767], [9.304, 6.249, 5.551], [7.235, 2.443, 5.969], [7.643, 9.903, 6.37], [7.726, 0.898, 5.678], [8.72, 3.357, 9.795], [3.07, 5.498, 15.744], [0.268, 4.088, 5.634], [0.856, 7.983, 5.736], [8.406, 4.763, 23.653], [9.849, 4.501, 16.084], [1.862, 3.01, 23.277], [1.253, 2.722, 15.367], [8.403, 1.263, 23.648], [0.39, 10.011, 21.892], [9.776, 8.26, 22.178], [4.772, 3.048, 18.115], [7.192, 7.357, 15.931], [0.388, 3.012, 21.89], [5.956, 8.327, 17.342], [8.218, 10.493, 13.762], [9.653, 4.77, 19.929], [3.113, 10.018, 21.694], [4.316, 8.199, 20.136], [1.862, 10.011, 23.279], [1.862, 6.509, 23.273], [7.113, 6.51, 23.281], [7.148, 4.593, 19.999], [3.151, 3.069, 19.509], [4.528, 8.263, 22.175], [3.235, 10.022, 19.608], [3.156, 8.263, 23.645], [7.94, 10.28, 19.726], [8.304, 6.393, 19.615], [6.046, 10.014, 16.171], [7.109, 3.01, 23.278], [2.03, 1.166, 19.027], [8.503, 2.972, 19.361], [7.966, 5.467, 16.301], [0.713, 1.262, 23.705], [4.061, 7.072, 17.657], [3.156, 4.76, 23.643], [9.776, 1.261, 22.178], [1.465, 1.574, 17.105], [5.965, 8.264, 23.705], [5.638, 3.01, 21.887], [10.244, 2.816, 18.182], [9.295, 6.247, 17.821], [5.872, 1.951, 15.561], [5.369, 1.125, 17.35], [3.115, 6.512, 21.689], [2.344, 8.099, 15.767], [5.641, 6.512, 21.891], [4.524, 1.26, 22.178], [0.715, 4.764, 23.703], [5.04, 0.507, 12.71], [8.364, 10.011, 21.694], [7.111, 10.011, 23.277], [9.774, 4.761, 22.178], [8.406, 8.261, 23.651], [5.878, 4.73, 18.477], [0.715, 8.258, 23.704], [2.917, 6.75, 19.558], [0.48, 4.71, 18.237], [5.878, 4.874, 16.326], [1.819, 4.871, 19.764], [7.024, 1.387, 18.865], [6.639, 6.649, 18.469], [8.363, 6.511, 21.695], [0.391, 6.51, 21.883], [5.964, 4.761, 23.702], [9.365, 1.117, 20.007], [7.542, 9.136, 18.203], [4.527, 4.761, 22.173], [5.962, 1.26, 23.704], [3.109, 3.006, 21.69], [3.155, 1.262, 23.653], [4.341, 4.878, 19.907], [8.36, 3.014, 21.693], [2.237, 3.576, 17.675], [5.642, 10.012, 21.885], [1.88, 8.495, 19.398], [9.753, 8.303, 14.905], [7.722, 3.941, 17.711], [3.44, 1.476, 16.596], [0.818, 10.334, 16.411], [4.282, 1.323, 20.106], [0.956, 9.124, 14.617], [5.958, 4.226, 13.116], [6.244, 0.336, 14.295], [7.89, 8.031, 13.966], [6.081, 8.816, 13.932], [3.904, 3.659, 16.016], [4.64, 9.863, 18.165], [4.362, 8.144, 12.115], [1.624, 8.0, 12.927], [6.863, 6.986, 9.534], [0.41, 0.309, 13.625], [2.228, 3.015, 12.582], [10.476, 8.466, 17.815], [9.193, 8.265, 20.022]]}, "structure_after_r2SCAN": {"cell_angstrom": [10.5, 10.5, 29.0], "elements": "O O O Si O O Si Si O O O O O O Si O O Si Si O O O Si O O Si Si Si Si O O O Si Si O O O O O O O O O Si O Si O O O O O O Si Si Si O Si O Si O Si O O Si O Si Si O O O O O O O Hf O O O Hf O O O Hf O O O O Hf Hf Hf O Hf Hf Hf O Hf Hf O Hf O Hf Hf O O O Hf Hf O O O O O Hf O O O Hf O O O Hf Hf O Hf O Hf Hf O O O O O O O O O Hf O O O O O O O O O O O O O Zr Sr Zr Zr O Zr O Sr O O O Sr Sr O", "tags": "00101011101100111000011000001111010101111000110011001100011111110000110021212221121112122211212111211121221221111212221222212111111222112222121211111111111111111111", "positions_angstrom": [[1.993, 1.491, 8.889], [4.124, 2.274, 7.492], [7.813, 7.612, 11.877], [9.264, 4.665, 5.968], [8.738, 8.949, 9.958], [5.684, 2.677, 5.461], [4.828, 9.953, 9.572], [2.817, 5.316, 9.843], [8.124, 0.993, 10.206], [8.797, 4.752, 7.522], [10.385, 6.182, 12.071], [1.294, 5.606, 9.29], [2.145, 7.383, 7.952], [10.11, 0.345, 8.644], [5.793, 5.806, 9.813], [9.541, 2.085, 14.553], [2.999, 3.679, 9.824], [0.971, 0.713, 7.882], [4.201, 2.12, 5.886], [4.209, 0.537, 5.524], [8.827, 8.846, 5.977], [4.717, 3.026, 11.536], [8.682, 10.394, 9.216], [0.707, 1.694, 6.599], [6.186, 9.282, 5.957], [2.077, 8.446, 6.72], [9.853, 7.606, 6.287], [4.667, 9.713, 6.345], [5.468, 1.653, 11.456], [4.221, 5.891, 9.231], [2.008, 6.348, 17.448], [6.523, 4.506, 9.145], [0.854, 7.152, 8.917], [10.637, 3.288, 14.807], [7.365, 2.613, 7.591], [8.617, 5.681, 13.985], [4.688, 10.034, 7.934], [3.584, 9.34, 10.316], [2.547, 5.953, 11.376], [0.838, 7.864, 10.36], [7.025, 2.046, 12.025], [10.065, 7.369, 7.914], [2.804, 2.816, 5.313], [7.881, 3.848, 8.509], [5.214, 0.992, 10.01], [8.463, 2.388, 11.098], [1.689, 9.894, 7.324], [1.978, 3.761, 7.59], [4.136, 3.287, 13.996], [0.309, 4.076, 13.381], [3.549, 8.567, 6.044], [7.71, 10.076, 7.981], [7.403, 8.14, 10.38], [3.175, 6.722, 16.317], [2.926, 2.761, 8.459], [8.186, 3.61, 5.295], [1.425, 3.113, 6.205], [6.111, 9.143, 10.35], [9.761, 0.96, 13.352], [9.746, 1.757, 11.947], [9.56, 4.985, 12.789], [8.538, 4.008, 12.038], [5.579, 5.97, 11.394], [1.252, 6.98, 11.674], [9.304, 6.249, 5.551], [7.235, 2.443, 5.969], [7.643, 9.903, 6.37], [7.726, 0.898, 5.678], [8.761, 3.305, 9.747], [3.495, 5.45, 15.435], [0.268, 4.088, 5.634], [0.856, 7.983, 5.736], [8.79, 4.68, 23.38], [10.188, 4.415, 15.873], [2.246, 2.927, 23.004], [1.539, 2.6, 15.146], [8.788, 1.18, 23.376], [0.774, 9.928, 21.619], [10.161, 8.177, 21.906], [5.142, 2.969, 17.909], [7.445, 7.311, 15.63], [0.772, 2.929, 21.617], [6.314, 8.29, 17.068], [8.522, 10.384, 13.563], [10.031, 4.7, 19.665], [3.497, 9.935, 21.421], [4.711, 8.115, 19.864], [2.246, 9.928, 23.006], [2.247, 6.426, 23.0], [7.497, 6.427, 23.008], [7.524, 4.524, 19.737], [3.511, 2.978, 19.243], [4.912, 8.18, 21.903], [3.598, 9.932, 19.334], [3.541, 8.18, 23.372], [8.343, 10.198, 19.46], [8.678, 6.315, 19.342], [6.482, 10.019, 15.939], [7.493, 2.927, 23.005], [2.397, 1.116, 18.819], [8.868, 2.891, 19.086], [8.301, 5.427, 16.079], [1.098, 1.179, 23.432], [4.438, 6.99, 17.393], [3.541, 4.677, 23.371], [10.16, 1.178, 21.905], [1.811, 1.51, 16.885], [6.349, 8.181, 23.433], [6.022, 2.927, 21.615], [10.628, 2.736, 17.932], [9.683, 6.186, 17.569], [6.154, 1.958, 15.384], [5.719, 1.051, 17.139], [3.499, 6.429, 21.417], [2.678, 8.044, 15.554], [6.025, 6.429, 21.618], [4.908, 1.177, 21.905], [1.1, 4.68, 23.43], [5.03, 0.621, 12.685], [8.748, 9.928, 21.422], [7.496, 9.928, 23.005], [10.158, 4.678, 21.905], [8.791, 8.178, 23.378], [6.241, 4.658, 18.22], [1.1, 8.175, 23.431], [3.313, 6.64, 19.286], [0.845, 4.637, 17.971], [6.22, 4.788, 16.082], [2.189, 4.778, 19.516], [7.414, 1.301, 18.629], [7.056, 6.549, 18.13], [8.747, 6.428, 21.422], [0.775, 6.427, 21.611], [6.348, 4.678, 23.43], [9.76, 1.039, 19.746], [7.897, 9.034, 17.97], [4.912, 4.678, 21.901], [6.346, 1.177, 23.431], [3.494, 2.923, 21.418], [3.539, 1.179, 23.381], [4.719, 4.825, 19.652], [8.744, 2.931, 21.421], [2.612, 3.513, 17.415], [6.027, 9.929, 21.612], [2.267, 8.393, 19.15], [10.026, 8.264, 14.75], [8.084, 3.856, 17.458], [3.78, 1.383, 16.403], [1.134, 10.264, 16.264], [4.679, 1.216, 19.832], [1.221, 9.092, 14.461], [6.153, 4.336, 12.953], [6.515, 0.413, 14.036], [8.129, 8.088, 13.773], [6.327, 8.909, 13.685], [4.292, 3.569, 15.786], [4.974, 9.766, 17.877], [4.42, 8.111, 12.099], [1.805, 7.968, 12.82], [6.89, 6.963, 9.377], [0.719, 0.27, 13.436], [2.528, 2.683, 12.403], [10.875, 8.366, 17.585], [9.582, 8.18, 19.763]]}, "run_times": ["melt and quench of 2 cells with the learned potential PET-MAD, 64 runs (164 atoms): 3,184 to 4,962 s each on 4 vCPUs (AMD EPYC, Intel Xeon).", "r²SCAN relaxation, 128 runs (164 atoms): 120 to 1,260 s each on 16 vCPUs (AMD EPYC, Intel Xeon).", "HSE06 single point, 4 runs (164 atoms): 461 to 1,024 s each on 16 vCPUs (AMD EPYC, Intel Xeon)."]}